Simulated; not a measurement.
{"formula": "Al2Si4O10(O2)", "space_group": "P-1", "property": "effective masses", "method": {"name": "r²SCAN+rVV10 without spin–orbit coupling or phonons, as the bare bands' conductivity masses, averaged over each edge's carriers at 300 K", "program": "The DFT code and BoltzTraP2 26.3.1"}, "notes": ["A carrier's mass is the harmonic mean over directions.", "The distance to the next band is the least at one k-point, among the states within 0.1 eV of the edge.", "A density-of-states mass gives the effective density of states at 300 K, and can lie under the conductivity mass where a band isn't parabolic.", "Values are capped at 50 mₑ. A heavier mass is only rough, and the interpolation's noise can make it far too light.", "Coordinates of k are in the reciprocal axes of the conventional cell.", "The remaining notes are on the crystal's structure and ground state.", "The gap in r²SCAN+rVV10 is typically 20 to 30% too narrow, by our tests."], "caution": "Some of these results are doubtful; see the notes after them.", "values": {"electron_mass_mₑ": 11, "electron_masses_by_direction_mₑ": {"at 28° from b": 7.7, "at 45° from c": 10, "at 38° from the normal to the ab plane": 20}, "electron_mass_within_layers_mₑ": 9.6, "electron_density_of_states_mass_mₑ": 6.5, "effective_density_of_conduction_states_at_300_K_per_cm3": 4.2e+20, "conduction_bottom_at": "zone-boundary point k = (0, 0, 0.5)", "distance_to_the_next_conduction_band_eV": 1.65, "hole_mass_mₑ": "over 50", "hole_masses_by_direction_mₑ": {"at 30° from the normal to the bc plane": "over 50", "at 28° from b": "over 50", "normal to the ab plane": "over 50"}, "hole_mass_within_layers_mₑ": "over 50", "hole_density_of_states_mass_mₑ": 34, "effective_density_of_valence_states_at_300_K_per_cm3": 5.1e+21, "valence_top_at": "near k = (0.33, −0.31, 0.03)", "distance_to_the_next_valence_band_eV": 1.07}, "structure": {"cell": {"a": 5.214, "b": 5.222, "c": 9.274, "alpha": 85.96, "beta": 79.53, "gamma": 60.08}, "sites": [["Al", "2i", 0.1857, 0.1854, -0.0002], ["Si", "2i", 0.2394, 0.5065, 0.7033], ["Si", "2i", 0.4151, 0.1499, 0.2978], ["O", "2i", 0.0569, 0.9217, 0.072], ["O", "2i", 0.0624, 0.2839, 0.3643], ["O", "2i", 0.1394, 0.4959, 0.8802], ["O", "2i", 0.3937, 0.174, 0.6367], ["O", "2i", 0.4724, 0.6288, 0.6655], ["O", "2i", 0.4591, 0.1028, 0.1205]], "relaxed_in": "r²SCAN+rVV10", "starting_structure": "a calculated one from the Alexandria database"}, "ground_state": {"method": "r²SCAN+rVV10", "program": "dft", "energy_above_hull_meV_per_atom": 82, "magnetic_order": "none"}, "notes_on_the_results": {"notes": ["Holes, whose edge lies at a point near k = (0.33, −0.31, 0.03): 120 mₑ at 30° from the normal to the bc plane, 240 at 28° from b and 6400 normal to the ab plane, with a harmonic mean of 230. Within the layers the mass runs from 120 mₑ at 30° from the normal to the bc plane to 240 at 28° from b, with a harmonic mean of 160. Their density-of-states mass, with all bands and valleys, is 34.4 mₑ. At the edge's own wavevector, the next band lies 1.37 eV lower. Among the states within 0.1 eV of the edge, that vertical distance falls to about 1.07 eV."], "on_the_method": {"known_error": "We have no test on bands as narrow as its electrons' and holes', whose masses depend strongly on the functional, and whose real carriers often hop as small polarons."}}, "run_times": {"this_property": ["r²SCAN+rVV10 single point with band energies, 5 runs (18 atoms, 60 k-points): from 3 s (bands at 1 k-point) to 17 s (bands at 320 k-points) on 16 vCPUs (AMD EPYC), summing to 58 s.", "BoltzTraP2, band interpolation and Boltzmann transport (18 atoms, 2 bands, 212 irreducible k-points): 3 s on 4 vCPUs (AMD EPYC).", "Together these used 16 vCPU-minutes."]}}